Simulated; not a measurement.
{"formula": "AsTeSe3", "space_group": "P2_1/m", "property": "Seebeck coefficient against doping and temperature", "of": {"carriers": "holes"}, "method": {"name": "Boltzmann equation at a constant relaxation time, on HSE06's bands with spin–orbit coupling, as our own script fitted them to its levels and r²SCAN's", "program": "The DFT code and BoltzTraP2 26.3.1", "known_error": "In our tests on five undoped semimetals at 300 K, it had the wrong sign in two, and missed the measured coefficients by 8 to 79 μV/K, while it gave another, Fe₂VAl, a false gap of about 1 eV. In later tests with the DFT code on ScAs and WSi₂, whose bands overlap by over 1 eV, it had the right signs, and missed their small coefficients by up to 7 μV/K. Our only test on a doped crystal whose bands overlap by over 0.1 eV in r²SCAN was Cu₃SbSe₄, which is really a semiconductor, and there it missed measured coefficients by up to 370 μV/K. Our checks add no k-points between the lines that a note describes, so a value can occasionally be off by several times what they show, above all where many bands cross near an edge, as in a supercell."}, "notes": ["Each mass is that of one parabolic band with as many holes and the same conductivity or Seebeck coefficient. Those are of the holes alone, and count the undoped crystal's own among them.", "While one sign of carrier conducts, the coefficient depends on how the relaxation time changes with energy, and not on its length. The second set of values has scattering in proportion to the density of states, which in doped crystals missed measurements by more, nearly always falling short, and sometimes had the wrong sign. Among undoped semimetals it had the measured sign in CoSi, NbP, NbAs, TaAs and ScAs, but on r²SCAN's bands not in Fe₂VAl.", "Doping only moves the Fermi level in the static crystal's bands, which is crude at 10²¹ per cm³. Phonon drag and polarons are left out, and whether the crystal can be so doped or so heated isn't calculated."], "caution": "Some of these results are doubtful; see the notes after them.", "values": {"net_doping_per_cm3": [1e+18, 1e+19, 1e+20, 1e+21], "seebeck_coefficient_microvolt_per_K": {"300 K": [3, 3, 2, -2], "600 K": [5, 4, 4, -2], "900 K": [6, 5, 5, -1]}, "seebeck_coefficient_with_scattering_by_density_of_states_microvolt_per_K": {"300 K": [-1, -1, -3, -9], "600 K": [2, 2, -1, -16], "900 K": [6, 5, 3, -20]}, "seebeck_coefficient_by_axis_microvolt_per_K": {"best conducting": {"300 K": [5, 5, 4, 2], "600 K": [8, 8, 8, 3], "900 K": [9, 9, 9, 3]}, "second": {"300 K": [0, 0, -2, -8], "600 K": [-1, -1, -3, -12], "900 K": [0, 0, -1, -11]}, "third": {"300 K": [1, 1, 1, 5], "600 K": [2, 2, 3, 17], "900 K": [6, 7, 9, 35]}}, "conductivity_over_relaxation_time_1e18_per_ohm_m_s": {"300 K": [99, 99, 99, 98], "600 K": [97, 97, 98, 98], "900 K": [96, 96, 96, 97]}, "conductivity_over_relaxation_time_by_axis_1e18_per_ohm_m_s": {"best conducting": {"300 K": [170, 170, 170, 180], "600 K": [170, 170, 170, 180], "900 K": [170, 170, 170, 170]}, "second": {"300 K": [120, 120, 120, 110], "600 K": [120, 120, 120, 110], "900 K": [110, 110, 110, 110]}, "third": {"300 K": [8.3, 8.3, 8.4, 8.8], "600 K": [8.4, 8.4, 8.4, 9.0], "900 K": [8.7, 8.7, 8.8, 9.6]}}, "undoped_seebeck_coefficient_microvolt_per_K": {"300 K": 3, "600 K": 5, "900 K": 6}, "undoped_seebeck_coefficient_with_scattering_by_density_of_states_microvolt_per_K": {"300 K": -1, "600 K": 2, "900 K": 6}, "undoped_seebeck_coefficient_by_axis_microvolt_per_K": {"best conducting": {"300 K": 5, "600 K": 8, "900 K": 9}, "second": {"300 K": 0, "600 K": -1, "900 K": 0}, "third": {"300 K": 1, "600 K": 2, "900 K": 6}}, "undoped_conductivity_over_relaxation_time_1e18_per_ohm_m_s": {"300 K": 99, "600 K": 97, "900 K": 96}, "undoped_conductivity_over_relaxation_time_by_axis_1e18_per_ohm_m_s": {"best conducting": {"300 K": 170, "600 K": 170, "900 K": 170}, "second": {"300 K": 120, "600 K": 120, "900 K": 110}, "third": {"300 K": 8.3, "600 K": 8.4, "900 K": 8.7}}, "undoped_carriers_of_each_sign_per_cm3": {"300 K": 1.3e+21, "600 K": 1.3e+21, "900 K": 1.4e+21}, "fermi_level_below_the_valence_band_top_eV": {"300 K": [0.73, 0.73, 0.75, 0.89], "600 K": [0.73, 0.73, 0.75, 0.88], "900 K": [0.73, 0.73, 0.75, 0.87]}, "conductivity_mass_in_electron_masses": {"300 K": [0.58, 0.58, 0.59, 0.69], "600 K": [0.59, 0.59, 0.6, 0.7], "900 K": [0.6, 0.6, 0.61, 0.72]}, "seebeck_mass_in_electron_masses": {"300 K": [0.21, 0.21, 0.21, 0.34], "600 K": [0.26, 0.26, 0.26, 0.3], "900 K": [0.29, 0.29, 0.29, 0.3]}, "highest_power_factor_over_relaxation_time_1e10_W_per_m_K2_s": {"300 K": null, "600 K": 0.2, "900 K": 0.29}, "doping_at_that_power_factor_per_cm3": {"300 K": null, "600 K": 1e+17, "900 K": 1e+17}, "seebeck_coefficient_at_that_power_factor_microvolt_per_K": {"300 K": null, "600 K": 5, "900 K": 6}, "overlap_of_these_bands_eV": 1.19}, "structure": {"cell": {"a": 7.44, "b": 3.771, "c": 9.359, "beta": 90.07}, "sites": [["As", "2e", 0.0548, 0.25, 0.1927], ["Te", "2e", 0.4418, 0.25, 0.8095], ["Se", "2e", 0.0387, 0.25, 0.648], ["Se", "2e", 0.3959, 0.25, 0.3438], ["Se", "2e", 0.7775, 0.25, 0.0265]], "relaxed_in": "r²SCAN+rVV10", "starting_structure": "a calculated one from the Alexandria database"}, "ground_state": {"method": "r²SCAN+rVV10", "program": "dft", "energy_above_hull_meV_per_atom": 87, "magnetic_order": "none"}, "notes_on_the_results": {"notes": ["The bands are r²SCAN's, corrected by a fit to HSE06's own levels at 38 k-points. Near the edges the fit misses a point that is left out of it by about 6 meV, on average.", "The bands have an overlap of 1.19 eV, against an overlap of 1.02 eV in r²SCAN with spin–orbit coupling. A narrow gap or an overlap can change much with the method, and these results with it. HSE06 was made self-consistent on a thin k-mesh, which can widen a narrow gap by about 0.05 eV.", "Within 0.3 eV of their top, the valence bands have maxima at the zone-boundary point k = (0.5, 0, 0) (one valley). Here k is in the reciprocal axes of the conventional cell. Valleys with a barrier of under 15 meV between them count as one. Where two bands cross, the interpolation can make the crossing look like a valley.", "The sums count the calculated bands' states within 1.2 eV of the band edges, with BoltzTraP2's limit on the Fermi function's argument (fd._FD_XMAX) set to 60. For the second set, our script finds the mean squared velocity at each energy in bins of 0.005 meV, on up to eight randomly shifted k-meshes.", "BoltzTraP2 interpolated the bands from 3,056 k-points that symmetry leaves distinct, and misses further points in and around the overlap by about 1 meV. The crystal's lattice planes lie up to 9.4 Å apart, so each k-point near a band edge was put on a line of 12 across the zone, at right angles to those planes. As a check, the sums were repeated with lines of half as many, and with a Fourier series that is smoother from one line to the next, and on a coarser mesh of the interpolated bands, each time with other random shifts. That changes the given tables of Seebeck coefficients and conductivities by 2% or less, with a coefficient's size taken as at least 86 μV/K and at most 500. Any that it changes by over 5%, or doesn't give, is null, as is an axis's coefficient wherever its conductivity is. So is any mass or power factor that rests on one, or itself changes by over 10%, or whose best doping isn't settled.", "If the real crystal has a gap, even HSE06 may leave it too narrow or closed, since the structure was relaxed without one, which can move the bonds that set it.", "The undoped crystal's own electrons and holes change the coefficient by 10 μV/K or more up to 10²¹ per cm³ at 300 K, up to 10²¹ at 600 K and up to 10²¹ at 900 K, and the second set's often at heavier doping and lower temperature too. Those values, of which some even have their sign reversed, hang on the overlap, and on giving electrons and holes the same relaxation time.", "The undoped values hang on the overlap, and the coefficient above all on the assumption that electrons and holes have the same relaxation time. At 300 K the two sets disagree even in its sign, so the bands alone don't settle it.", "The values without an axis are for grains of all orientations side by side. In so low a symmetry the axes are the conductivity's principal ones, which are found anew at each doping and temperature. It can conduct under 5% as well along the third as it does at best, so the coefficient there is of little use, and a few carriers of the other sign can set it.", "The highest power factor is sought among the dopings of 10¹⁷ to 10²¹ per cm³ that give the coefficient the carriers' own sign, and leave the Fermi level within 0.5 eV of the overlap. At 600 and 900 K it is still rising at one of those limits. At 600 and 900 K its coefficient is under 100 μV/K in size, so the carriers' own conduction of heat would leave a poor thermoelectric."]}, "run_times": {"this_property": ["r²SCAN single point (10 atoms, 36 k-points): 10 s on 4 vCPUs (AMD EPYC).", "r²SCAN single point (10 atoms, 336 k-points): 14 s on 16 vCPUs (AMD EPYC).", "r²SCAN single point with band energies (10 atoms, 168 k-points, bands at 253 k-points): 18 s on 16 vCPUs (AMD EPYC).", "r²SCAN+SOC single point with band energies, 14 runs (10 atoms, 192 k-points): from 27 s (bands at 5 k-points) to 60 s (bands at 94 k-points) on 16 vCPUs (AMD EPYC), summing to 11 min.", "Gaussian-process model of a hybrid's correction to the bands, 3 runs: 1 to 2 s each on 4 vCPUs (AMD EPYC), summing to 5 s.", "HSE06+SOC single point with band energies, 3 runs (10 atoms, 18 k-points, light settings): from 94 s (bands at 9 k-points) to 2.0 min (bands at 12 k-points) on 16 vCPUs (AMD EPYC), summing to 5.3 min.", "r²SCAN+SOC single point with band energies, 24 runs (10 atoms, 192 k-points, bands at 93 k-points): 44 s to 4.7 min each on 16 vCPUs (Intel Xeon), summing to 47 min.", "BoltzTraP2, band interpolation and Boltzmann transport, 3 runs (10 atoms, 12 bands): from 1.7 min (2,387 irreducible k-points) to 3.1 min (3,056 irreducible k-points) on 16 vCPUs (AMD EPYC), summing to 7.5 min.", "BoltzTraP2, band interpolation and Boltzmann transport (10 atoms, 12 bands, 3,056 irreducible k-points): 90 s on 4 vCPUs (Intel Xeon).", "BoltzTraP2, band interpolation and search for valleys (10 atoms, 12 bands, 830 irreducible k-points): 41 s on 4 vCPUs (AMD EPYC).", "Together these used 19 vCPU-hours."]}}